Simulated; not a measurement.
{"formula": "Fe3RhIr12", "space_group": "P4/mmm", "property": "magnetic ground state among collinear orders", "method": {"name": "r²SCAN", "program": "dft", "known_error": "On metals of V to Ni other than oxides and halides in our tests, it told rightly whether a magnet has a net moment or is an antiferromagnet in 82 of 96, made strong magnets' net moments 14% too large on average, and gave moments to 13 of 22 that have no magnetic order. Its competing phases and elements may have used any of our builds. Put on one zero, their energies agreed within 0.13 meV per atom in nine of ten, but about one magnetic run in fifty ended in another state."}, "notes": ["The moments are spins alone, and a site's is that within a sphere whose radius is about 0.4 of its atom's shortest bond.", "A label such as Fe1 counts that element's sites, in the structure's order.", "The values with spin–orbit coupling rest on a further run, with no atom moved and the spins started along c. All the others leave it out.", "r²SCAN puts the magnetic metals Cr, Fe and Co too low in energy beside many of their compounds, so one that has been made can seem unstable, most of all where that element is among its competing phases.", "Plain r²SCAN's moments in the antiferromagnetic metals that we tested were about right where the measured ones are large, but 1 to 2 μB too high where those are about 2 μB or less. Plain r²SCAN also gives moments, small or large, to many metals that have no magnetic order."], "caution": "Some of these results are doubtful; see the notes after them.", "structure": {"cell": {"a": 3.811, "c": 15.272}, "sites": [["Fe", "1a", 0, 0, 0], ["Fe", "2g", 0, 0, 0.248], ["Rh", "1b", 0, 0, 0.5], ["Ir", "1c", 0.5, 0.5, 0], ["Ir", "1d", 0.5, 0.5, 0.5], ["Ir", "2h", 0.5, 0.5, 0.2494], ["Ir", "4i", 0, 0.5, 0.1249], ["Ir", "4i", 0, 0.5, 0.3743]], "relaxed_in": "r²SCAN", "starting_structure": "a calculated one from the Alexandria database"}, "values": {"magnetic_order": "antiferromagnetic", "kind_of_order_is_decided_in_this_method": true, "net_moment_μB_per_formula_unit": 0.0, "site_moments_μB": {"Fe1": [3.24, -3.24], "Fe2": [3.22, -3.22], "Ir4": [0.04, -0.04, 0.0], "Ir5": [0.05, -0.05, 0.0]}, "with_spin_orbit": {"sizes_of_spin_moments_μB": {"Fe": 3.21}}, "without_it_on_the_same_k_points": {"sizes_of_spin_moments_μB": {"Fe": 3.23}}, "list_of_orders": [{"order": "the ground state's order (spins opposed in all of the Fe1–Fe2 pairs at 3.80 Å, half of the Fe1–Fe1 pairs at 3.82 Å and all of the Fe2–Fe2 pairs at 7.64 Å)", "energy_meV_per_magnetic_atom": -79}, {"order": "spins opposed in all of the Fe1–Fe2 pairs at 3.80 Å, half of the Fe1–Fe1 pairs at 3.82 Å and none of the Fe2–Fe2 pairs at 7.64 Å", "energy_meV_per_magnetic_atom": -75}, {"order": "spins opposed in none of the Fe1–Fe2 pairs at 3.80 Å, half of the Fe1–Fe1 pairs at 3.82 Å and none of the Fe2–Fe2 pairs at 7.64 Å", "energy_meV_per_magnetic_atom": -74}, {"order": "parallel spins", "energy_meV_per_magnetic_atom": 0}]}, "ground_state": {"method": "r²SCAN", "program": "dft", "energy_above_hull_meV_per_atom": 31}, "notes_on_the_results": {"notes": ["By their coarse meshes of k-points, the list's energies can be several meV off.", "Spins are opposed in all of the Fe1–Fe2 pairs at 3.79 Å and in half of the Fe1–Fe1 pairs at 3.81 Å. The spins form alternating (101) layers, 0.9 to 1.9 Å apart.", "This is the lowest state found from 15 collinear starts. The list's distances and energies, per Fe, are from rougher runs with fewer k-points, on the structure relaxed from parallel spins. With the two compared states relaxed and with the full k-points, this state lies 76 meV per Fe below parallel spins. The list leaves out further states, from −61 up."]}}